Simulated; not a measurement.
{"formula": "Li3Al2", "space_group": "R-3m", "property": "relaxed structure and ground state", "method": {"name": "AM05", "program": "VASP 6.6.1", "in_general": "The crystal is relaxed with density functional theory in VASP, a plane-wave PAW code, using AM05, a GGA functional, with spin. DFT starts from a learned potential's guess (PET-MAD or PET-OMat) where that lies near the starting structure, and from the starting structure too where the guess goes far. A few collinear magnetic orders are tried wherever a moment survives, and the relaxation keeps the starting symmetry unless such an order lowers it. All this is at 0 K, for perfectly ordered crystals, without zero-point energy, spin–orbit coupling, a Hubbard U or long-range dispersion forces. VASP gives the energies, forces and stresses, and our own optimiser moves the atoms and the cell, with the stress corrected for the finite cutoff."}, "values": {"volume_Å3_per_atom": 15.88, "density_g_per_cm3": 1.56, "formation_energy_eV_per_atom": -0.143, "band_gap_eV": 0.0, "magnetic_order": "none"}, "structure": {"cell": {"a": 4.435, "c": 13.984}, "sites": [["Li", "3a", 0, 0, 0], ["Li", "6c", 0, 0, 0.4031], ["Al", "6c", 0, 0, 0.1977]], "relaxed_in": "AM05", "starting_structure": "a calculated one from the Materials Project", "before_relaxation": {"space_group": "R-3m", "cell": {"a": 4.434, "c": 14.119}, "sites": [["Li", "3a", 0, 0, 0], ["Li", "6c", 0, 0, 0.4022], ["Al", "6c", 0, 0, 0.1964]]}}, "notes_on_the_results": {"notes": ["Relaxed Li₃Al₂: space group R-3m, 5 atoms in the primitive cell, 15.88 Å³ per atom, 1.56 g/cm³", "Neighbours: Li1 has 6 Li at 2.74 Å and 8 Al (2 at 2.76 and 6 at 3.19 Å). Li2 has 7 Li (1 at 2.71, 3 at 2.74 and 3 at 3.22 Å) and 7 Al (3 at 2.72, 1 at 2.87 and 3 at 3.12 Å). Al has 3 Al at 2.70 Å and 11 Li at 2.72 to 3.19 Å.", "Formation energy: −0.143 eV per atom, from bcc Li (space group Im-3m) and fcc Al (space group Fm-3m).", "Magnetism: no moments survive from a start with parallel spins.", "Band gap (AM05): none, so it is a metal. The density of states at the Fermi level, averaged over about 0.1 eV, is 0.19 per eV per atom."]}, "run_times": {"this_calculation": ["VASP, AM05 single point, 2 runs (5 atoms): 11 s (4×4×4 k-mesh, spin-polarised, light settings) and 14 s (675 k-points) on 16 vCPUs (AMD EPYC).", "The learned potential PET-OMat, finite-difference Hessian to precondition DFT's relaxation, 2 runs (5 atoms): 8 to 10 s each on 4 vCPUs (AMD EPYC).", "VASP, AM05 relaxation, 2 runs (5 atoms): 31 s (675 k-points, 3 steps) and 43 s (245 k-points, 4 steps) on 16 vCPUs (AMD EPYC).", "VASP, AM05 single point with band energies (5 atoms, 675 k-points, bands at 165 k-points): 20 s on 16 vCPUs (AMD EPYC).", "Together these used 33 vCPU-minutes."]}}